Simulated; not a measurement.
{"formula": "EuPd2Sn2", "space_group": "P4/nmm", "property": "altermagnetism and spin splitting", "method": {"name": "r²SCAN", "program": "dft", "known_error": "Its classing of a given order agreed with a second analysis for all 137 antiferromagnets in our tests, so it is as sure as the calculated order and structure."}, "notes": ["The values leave out spin–orbit coupling.", "The remaining notes are on the crystal's structure and ground state.", "r²SCAN puts Eu's filled 4f levels too high, which narrows the gap of a compound of divalent Eu or closes it, and its volume can be 5% too small.", "r²SCAN can choose the wrong magnetic order in a metal."], "caution": "The crystal's structure or ground state is in some doubt; see the notes after the results.", "values": {"is_altermagnet": false, "largest_spin_moment_within_a_sphere_μB": 6.86}, "structure": {"origin_choice": 2, "cell": {"a": 4.589, "c": 10.77}, "sites": [["Eu", "2c", 0.25, 0.25, 0.2452], ["Pd", "2a", 0.75, 0.25, 0], ["Pd", "2c", 0.25, 0.25, 0.6314], ["Sn", "2b", 0.75, 0.25, 0.5], ["Sn", "2c", 0.25, 0.25, 0.8756]], "relaxed_in": "r²SCAN", "starting_structure": "a calculated one from the Materials Project"}, "ground_state": {"method": "r²SCAN", "program": "dft", "energy_above_hull_meV_per_atom": 0, "magnetic_order": "antiferromagnetic"}, "notes_on_the_results": {"notes": ["In the calculated order, spins are opposed in all of the Eu–Eu pairs at 4.59 Å and in half at 6.20 Å. The real crystal's pattern can be another.", "It isn't an altermagnet, since a translation takes one spin's atoms to the other's, which makes the two spins' bands the same at every k-point. None of the orders that were searched is one.", "The remaining notes are on the crystal's structure and ground state.", "Spin–orbit coupling takes the ground state's density of states at the Fermi level from 0.63 to 0.83 per eV per atom. So large a change may come from a sharp peak, and is then unreliable."]}}